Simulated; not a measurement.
{"material": "amorphous Mg₂Ta₂O₇ on SiGe", "family": "amorphous insulators on silicon, germanium and other cubic channels", "design": {"channel": "SiGe", "host": "Mg", "guest": "Ta", "share": 0.5, "nitrogen": 0}, "what": "one periodic stack of amorphous Mg₂Ta₂O₇ and SiGe(001), with two interfaces", "formula": "Mg22Ta22Ge44O93Si44", "method": "A stack is periodic, with two abrupt interfaces on SiGe(001), and has no native oxide, interlayer, hydrogen or fixed charge. The insulator has just enough extra anions to take the electrons of the faces' cut bonds. The channel is an unstrained, ordered cell of eight atoms, and not a random alloy. The insulator was melted and quenched between the faces by the learned potential PET-MAD, with every mass set to 25 u, under restraints that keep the channel whole, its back bonds free of anions, the anions apart and the film unpolarised. Then r²SCAN relaxed it for up to about eight steps at one k-point, with the channel's inner planes held, and lined up the two sides by the potentials at their atoms. The insulator's edges are medians over 6 cells of the glass alone, which PET-MAD quenched and r²SCAN relaxed. They are from PBE0 with 1/ε∞ of exact exchange, in one snapshot of PET-MAD's zero-point and 300 K vibrations. The channel's edges are HSE06's at r²SCAN's lattice, with the valence edge raised as spin–orbit coupling raises r²SCAN's. The code is our DFT code, but for the channel's lattice and spin–orbit shift and the glass's ε∞, which are VASP's.", "check_against_measurements": {"summary": "This method failed its check, against internal photoemission from one group on 12 channels and photoemission from seven groups on silicon. Between channels, a change in the insulator's conduction edge over the channel's valence edge was 0.68 eV off (root mean square), where 0.5 was allowed and predicting no change gives 0.70. A change of insulator was 0.69 eV off for electrons, against 0.64, and 0.87 for holes, against 0.92. Without silica, both were about twice as far off as predicting no change. Against internal photoemission, the conduction edges of insulators other than silica lay 0.5 eV too low on silicon, on average, and 0.5 eV too high on germanium. Barriers for holes were 0.7 eV too high on average, and Al₂O₃'s and HfO₂'s on silicon 0.9 to 2.3 eV too high. Nine of the alloy channels weren't compared, SiGe among them. The channel's gap, which the barrier for electrons subtracts, is unchecked, as are the density, the permittivity and the bonds.", "properties": {}}, "caveats": ["The potential feels no long-range field, and it sets where the ions near the interface end up, and so the interface's dipole. Melting eight pairs again in r²SCAN moved their mean barriers by up to 0.7 eV, and the standard errors leave that out.", "A stack has a gap if r²SCAN gives it over 0.3 eV at its one k-point. The others are averaged in, and the mean is unsound if they are the majority.", "By our own rule, a cell is partly crystallised if its cations' strongest Bragg peak is over half a perfect crystal's. Glassy ones have 0.15 to 0.4 of it, and some lie between.", "The hybrid's gaps of these glasses can miss those of real films by about 2 eV either way. Silica's is 9.9 eV against a measured 8.9 (Afanas'ev and Stesmans, 2000)."], "this_stack": {"electron_barrier_ev": 1.911, "hole_barrier_ev": 3.5, "r2scan_gap_at_one_k_point_ev": 1.052}, "mean_of_all_stacks": {"electron_barrier_ev": 1.897, "hole_barrier_ev": 3.516, "percent_with_a_gap": 100.0}, "partly_crystallised": false, "strongest_bragg_peak_of_the_cations": 0.252, "mean_atom_of_the_channel_faces": {"bonds_to_insulator_anions": 2.0, "bonds_to_insulator_cations": 0.0, "bonds_along_the_face": 0.0, "share_with_under_four_bonds": 0.0}, "largest_force_left_ev_angstrom": 0.168, "quench_ps": 14.7, "structure_from_learned_potential": {"lattice_angstrom": [[11.106, 0.0, 0.0], [0.0, 11.106, 0.0], [0.0, 0.0, 31.516]], "sites_fractional": [["Si", 0.0181, 0.0201, 0.4422], ["Ge", 0.2251, 0.2358, 0.4442], ["Si", 0.9744, 0.4539, 0.4448], ["Ge", 0.263, 0.7791, 0.4377], ["Si", 0.4862, 0.9712, 0.4431], ["Ge", 0.7498, 0.2622, 0.4384], ["Si", 0.528, 0.5131, 0.4413], ["Ge", 0.7326, 0.7362, 0.4443], ["Si", 0.1122, 0.3659, 0.3962], ["Ge", 0.3825, 0.1239, 0.4015], ["Si", 0.119, 0.8866, 0.3951], ["Ge", 0.3758, 0.6181, 0.4], ["Si", 0.6221, 0.3818, 0.3931], ["Ge", 0.878, 0.1201, 0.3972], ["Si", 0.6174, 0.8689, 0.3965], ["Ge", 0.8868, 0.6217, 0.4034], ["Si", 0.997, 0.2453, 0.3513], ["Ge", 0.2515, 0.0069, 0.353], ["Si", 0.0026, 0.7488, 0.3547], ["Ge", 0.2427, 0.497, 0.3548], ["Si", 0.4999, 0.2491, 0.3537], ["Ge", 0.7443, 0.9974, 0.3539], ["Si", 0.4986, 0.7432, 0.353], ["Ge", 0.755, 0.5074, 0.3532], ["Si", 0.1223, 0.125, 0.3084], ["Ge", 0.3778, 0.375, 0.3084], ["Si", 0.1223, 0.625, 0.3084], ["Ge", 0.3778, 0.875, 0.3084], ["Si", 0.6223, 0.125, 0.3084], ["Ge", 0.8778, 0.375, 0.3084], ["Si", 0.6223, 0.625, 0.3084], ["Ge", 0.8778, 0.875, 0.3084], ["Si", 0.0027, 0.0, 0.2643], ["Ge", 0.2472, 0.25, 0.2643], ["Si", 0.0027, 0.5, 0.2643], ["Ge", 0.2472, 0.75, 0.2643], ["Si", 0.5027, 0.0, 0.2643], ["Ge", 0.7472, 0.25, 0.2643], ["Si", 0.5027, 0.5, 0.2643], ["Ge", 0.7472, 0.75, 0.2643], ["Si", 0.1223, 0.375, 0.2202], ["Ge", 0.3778, 0.125, 0.2202], ["Si", 0.1223, 0.875, 0.2202], ["Ge", 0.3778, 0.625, 0.2202], ["Si", 0.6223, 0.375, 0.2202], ["Ge", 0.8778, 0.125, 0.2202], ["Si", 0.6223, 0.875, 0.2202], ["Ge", 0.8778, 0.625, 0.2202], ["Si", 0.0027, 0.25, 0.1762], ["Ge", 0.2472, 0.0, 0.1762], ["Si", 0.0027, 0.75, 0.1762], ["Ge", 0.2472, 0.5, 0.1762], ["Si", 0.5027, 0.25, 0.1762], ["Ge", 0.7472, 0.0, 0.1762], ["Si", 0.5027, 0.75, 0.1762], ["Ge", 0.7472, 0.5, 0.1762], ["Si", 0.1223, 0.125, 0.1321], ["Ge", 0.3778, 0.375, 0.1321], ["Si", 0.1223, 0.625, 0.1321], ["Ge", 0.3778, 0.875, 0.1321], ["Si", 0.6223, 0.125, 0.1321], ["Ge", 0.8778, 0.375, 0.1321], ["Si", 0.6223, 0.625, 0.1321], ["Ge", 0.8778, 0.875, 0.1321], ["Si", 0.9956, 0.0042, 0.0893], ["Ge", 0.253, 0.2451, 0.0861], ["Si", 0.0088, 0.4972, 0.0856], ["Ge", 0.2451, 0.7491, 0.0876], ["Si", 0.5051, 0.0002, 0.0874], ["Ge", 0.7483, 0.2455, 0.086], ["Si", 0.5063, 0.4971, 0.0903], ["Ge", 0.76, 0.7403, 0.0892], ["Si", 0.126, 0.3678, 0.0407], ["Ge", 0.3946, 0.1297, 0.0397], ["Si", 0.1106, 0.8771, 0.0474], ["Ge", 0.387, 0.6246, 0.048], ["Si", 0.6173, 0.3701, 0.0448], ["Ge", 0.8741, 0.1176, 0.0397], ["Si", 0.6306, 0.8658, 0.0497], ["Ge", 0.893, 0.6271, 0.0401], ["Si", 0.0259, 0.2151, 0.9985], ["Ge", 0.2354, 0.0085, 0.0067], ["Si", 0.9851, 0.7841, 0.9956], ["Ge", 0.2855, 0.4823, 0.0035], ["Si", 0.4977, 0.2741, 0.9914], ["Ge", 0.7508, 0.9633, 0.9962], ["Si", 0.534, 0.7262, 0.0075], ["Ge", 0.7336, 0.5126, 0.0049], ["O", 0.2446, 0.0542, 0.6065], ["Ta", 0.8328, 0.0843, 0.6663], ["O", 0.3849, 0.785, 0.8941], ["O", 0.2104, 0.0632, 0.7117], ["O", 0.6598, 0.2824, 0.7419], ["O", 0.5565, 0.5049, 0.7257], ["O", 0.0429, 0.0325, 0.8046], ["Mg", 0.3615, 0.1672, 0.7133], ["O", 0.9342, 0.0991, 0.7107], ["Mg", 0.8154, 0.844, 0.9058], ["O", 0.2036, 0.5038, 0.7887], ["O", 0.9576, 0.2516, 0.9546], ["O", 0.4991, 0.4312, 0.483], ["O", 0.3847, 0.8621, 0.5716], ["O", 0.0772, 0.7583, 0.957], ["Ta", 0.5201, 0.6662, 0.7394], ["O", 0.8715, 0.8619, 0.9749], ["O", 0.0485, 0.4629, 0.4889], ["O", 0.5576, 0.215, 0.8552], ["O", 0.4909, 0.0195, 0.8894], ["Ta", 0.4216, 0.0136, 0.6137], ["O", 0.1689, 0.7979, 0.7184], ["O", 0.3769, 0.4639, 0.889], ["Mg", 0.6453, 0.8741, 0.6926], ["O", 0.2465, 0.419, 0.6577], ["O", 0.6777, 0.2374, 0.49], ["Ta", 0.4509, 0.0998, 0.8276], ["O", 0.4894, 0.8068, 0.9681], ["O", 0.1593, 0.269, 0.7655], ["O", 0.5561, 0.0172, 0.4828], ["O", 0.786, 0.9151, 0.6529], ["O", 0.9991, 0.3604, 0.6881], ["O", 0.3778, 0.5987, 0.637], ["O", 0.9041, 0.3917, 0.8786], ["O", 0.6137, 0.6219, 0.4606], ["Mg", 0.6403, 0.8286, 0.8103], ["O", 0.5887, 0.0022, 0.8037], ["Ta", 0.3974, 0.4706, 0.6762], ["Mg", 0.5106, 0.3847, 0.8614], ["O", 0.0123, 0.697, 0.7828], ["Mg", 0.0682, 0.1199, 0.7505], ["O", 0.2092, 0.7542, 0.4905], ["O", 0.9451, 0.1045, 0.6207], ["O", 0.5133, 0.1033, 0.5761], ["Ta", 0.0814, 0.0532, 0.5883], ["Mg", 0.6432, 0.1259, 0.9042], ["O", 0.8066, 0.1237, 0.7927], ["O", 0.3476, 0.6147, 0.7291], ["Ta", 0.0948, 0.3583, 0.5363], ["O", 0.7021, 0.2822, 0.5737], ["Ta", 0.7868, 0.5108, 0.8988], ["O", 0.1441, 0.3811, 0.9375], ["Mg", 0.5026, 0.3523, 0.7576], ["O", 0.6796, 0.7537, 0.7448], ["Ta", 0.2192, 0.7959, 0.9226], ["O", 0.9663, 0.3969, 0.5687], ["Mg", 0.4655, 0.7508, 0.6277], ["O", 0.5647, 0.9166, 0.6312], ["O", 0.391, 0.3726, 0.9819], ["O", 0.1507, 0.386, 0.8594], ["Ta", 0.6642, 0.1228, 0.7632], ["O", 0.5724, 0.2177, 0.9538], ["O", 0.356, 0.3461, 0.7218], ["O", 0.774, 0.4532, 0.9548], ["O", 0.1308, 0.1187, 0.9862], ["O", 0.7809, 0.6196, 0.8141], ["O", 0.7417, 0.9715, 0.5557], ["Mg", 0.8082, 0.4244, 0.5904], ["O", 0.0887, 0.1866, 0.5513], ["Ta", 0.7199, 0.8573, 0.5975], ["Mg", 0.8824, 0.8741, 0.5245], ["O", 0.9427, 0.8593, 0.8619], ["O", 0.1656, 0.892, 0.8813], ["O", 0.2145, 0.4412, 0.5641], ["Ta", 0.5294, 0.8716, 0.9129], ["O", 0.4718, 0.1619, 0.7678], ["O", 0.7558, 0.7664, 0.4985], ["Mg", 0.5615, 0.2448, 0.6145], ["O", 0.7936, 0.0429, 0.8751], ["O", 0.3421, 0.8786, 0.6549], ["Ta", 0.0304, 0.2967, 0.9014], ["O", 0.6397, 0.4884, 0.8762], ["Mg", 0.3591, 0.4325, 0.5251], ["O", 0.2987, 0.1914, 0.8356], ["Mg", 0.0287, 0.7614, 0.6036], ["O", 0.4922, 0.7339, 0.7944], ["Ta", 0.6214, 0.3636, 0.5299], ["O", 0.3818, 0.8753, 0.457], ["O", 0.8614, 0.7756, 0.584], ["O", 0.4059, 0.6192, 0.5328], ["Ta", 0.9475, 0.514, 0.6781], ["O", 0.2688, 0.9154, 0.9615], ["O", 0.4365, 0.1243, 0.658], ["Mg", 0.1809, 0.0469, 0.8458], ["O", 0.2444, 0.3135, 0.4934], ["Mg", 0.6293, 0.66, 0.527], ["O", 0.6732, 0.9589, 0.9451], ["O", 0.0668, 0.1525, 0.8792], ["O", 0.8135, 0.8716, 0.7931], ["Mg", 0.3638, 0.7987, 0.8297], ["O", 0.7027, 0.505, 0.5432], ["O", 0.4133, 0.3887, 0.8081], ["O", 0.26, 0.5816, 0.9581], ["Mg", 0.0761, 0.76, 0.8396], ["O", 0.9381, 0.9513, 0.4752], ["O", 0.8585, 0.5955, 0.7226], ["Ta", 0.2996, 0.7431, 0.5415], ["O", 0.5246, 0.3797, 0.654], ["O", 0.0313, 0.6005, 0.6356], ["O", 0.6893, 0.0304, 0.7156], ["Mg", 0.2018, 0.5468, 0.616], ["Mg", 0.6341, 0.0875, 0.5286], ["O", 0.3412, 0.9702, 0.8254], ["O", 0.0407, 0.9213, 0.5573], ["O", 0.6108, 0.7334, 0.5842], ["Mg", 0.6851, 0.3697, 0.6856], ["Ta", 0.2476, 0.3492, 0.8087], ["O", 0.0958, 0.5532, 0.7171], ["O", 0.6275, 0.6269, 0.989], ["O", 0.5208, 0.7494, 0.6888], ["O", 0.8291, 0.666, 0.908], ["O", 0.8557, 0.3746, 0.4569], ["Ta", 0.8885, 0.9918, 0.8289], ["O", 0.7243, 0.2081, 0.6572], ["O", 0.1854, 0.6977, 0.5803], ["O", 0.2224, 0.7437, 0.8041], ["O", 0.0754, 0.9069, 0.6402], ["Ta", 0.184, 0.6502, 0.7558], ["Ta", 0.1985, 0.9178, 0.6802], ["O", 0.1162, 0.1193, 0.4591], ["O", 0.4808, 0.35, 0.5605], ["O", 0.1657, 0.6511, 0.8843], ["Ta", 0.228, 0.5009, 0.9043], ["Mg", 0.1614, 0.3792, 0.7128], ["O", 0.6406, 0.8127, 0.8756], ["Ta", 0.8432, 0.6985, 0.7709], ["O", 0.7991, 0.4674, 0.6505]]}, "structure_after_r2scan": {"lattice_angstrom": [[11.106, 0.0, 0.0], [0.0, 11.106, 0.0], [0.0, 0.0, 31.516]], "sites_fractional": [["Si", 0.0166, 0.0233, 0.4394], ["Ge", 0.2202, 0.2391, 0.4424], ["Si", 0.9734, 0.4592, 0.4425], ["Ge", 0.2618, 0.7867, 0.4367], ["Si", 0.4862, 0.9732, 0.442], ["Ge", 0.7471, 0.2703, 0.4369], ["Si", 0.526, 0.5196, 0.4404], ["Ge", 0.7334, 0.7389, 0.4418], ["Si", 0.1106, 0.3682, 0.395], ["Ge", 0.3815, 0.1284, 0.4026], ["Si", 0.1202, 0.8898, 0.3936], ["Ge", 0.3721, 0.6231, 0.4009], ["Si", 0.6186, 0.3858, 0.3925], ["Ge", 0.8719, 0.1246, 0.3973], ["Si", 0.6161, 0.8701, 0.3958], ["Ge", 0.8868, 0.6258, 0.4023], ["Si", 0.9952, 0.2455, 0.3509], ["Ge", 0.2541, 0.0094, 0.3525], ["Si", 0.0041, 0.7508, 0.3537], ["Ge", 0.2436, 0.498, 0.3543], ["Si", 0.4991, 0.2499, 0.3533], ["Ge", 0.744, 0.9974, 0.3531], ["Si", 0.4982, 0.7435, 0.3527], ["Ge", 0.7554, 0.5075, 0.3527], ["Si", 0.1223, 0.125, 0.3084], ["Ge", 0.3778, 0.375, 0.3084], ["Si", 0.1223, 0.625, 0.3084], ["Ge", 0.3778, 0.875, 0.3084], ["Si", 0.6223, 0.125, 0.3084], ["Ge", 0.8778, 0.375, 0.3084], ["Si", 0.6223, 0.625, 0.3084], ["Ge", 0.8778, 0.875, 0.3084], ["Si", 0.0027, 0.0, 0.2643], ["Ge", 0.2472, 0.25, 0.2643], ["Si", 0.0027, 0.5, 0.2643], ["Ge", 0.2472, 0.75, 0.2643], ["Si", 0.5027, 0.0, 0.2643], ["Ge", 0.7472, 0.25, 0.2643], ["Si", 0.5027, 0.5, 0.2643], ["Ge", 0.7472, 0.75, 0.2643], ["Si", 0.1223, 0.375, 0.2202], ["Ge", 0.3778, 0.125, 0.2202], ["Si", 0.1223, 0.875, 0.2202], ["Ge", 0.3778, 0.625, 0.2202], ["Si", 0.6223, 0.375, 0.2202], ["Ge", 0.8778, 0.125, 0.2202], ["Si", 0.6223, 0.875, 0.2202], ["Ge", 0.8778, 0.625, 0.2202], ["Si", 0.0027, 0.25, 0.1762], ["Ge", 0.2472, 0.0, 0.1762], ["Si", 0.0027, 0.75, 0.1762], ["Ge", 0.2472, 0.5, 0.1762], ["Si", 0.5027, 0.25, 0.1762], ["Ge", 0.7472, 0.0, 0.1762], ["Si", 0.5027, 0.75, 0.1762], ["Ge", 0.7472, 0.5, 0.1762], ["Si", 0.1223, 0.125, 0.1321], ["Ge", 0.3778, 0.375, 0.1321], ["Si", 0.1223, 0.625, 0.1321], ["Ge", 0.3778, 0.875, 0.1321], ["Si", 0.6223, 0.125, 0.1321], ["Ge", 0.8778, 0.375, 0.1321], ["Si", 0.6223, 0.625, 0.1321], ["Ge", 0.8778, 0.875, 0.1321], ["Si", 0.9938, 0.0051, 0.0891], ["Ge", 0.2515, 0.2463, 0.0863], ["Si", 0.0064, 0.4994, 0.0851], ["Ge", 0.2451, 0.7497, 0.0881], ["Si", 0.5034, 0.0014, 0.0875], ["Ge", 0.7463, 0.2485, 0.086], ["Si", 0.5067, 0.4982, 0.0895], ["Ge", 0.7594, 0.741, 0.0883], ["Si", 0.1234, 0.3683, 0.0405], ["Ge", 0.3925, 0.1307, 0.0394], ["Si", 0.1122, 0.8792, 0.0478], ["Ge", 0.3856, 0.6268, 0.0473], ["Si", 0.6208, 0.3747, 0.0425], ["Ge", 0.8709, 0.1211, 0.0393], ["Si", 0.6263, 0.8658, 0.0493], ["Ge", 0.8904, 0.6274, 0.0373], ["Si", 0.0225, 0.2178, 0.9979], ["Ge", 0.2311, 0.0146, 0.0071], ["Si", 0.9867, 0.7891, 0.9964], ["Ge", 0.2852, 0.4789, 0.0048], ["Si", 0.4961, 0.2751, 0.9922], ["Ge", 0.7501, 0.9634, 0.9972], ["Si", 0.5314, 0.7277, 0.0058], ["Ge", 0.7334, 0.514, 0.999], ["O", 0.2362, 0.0601, 0.6095], ["Ta", 0.8384, 0.0937, 0.6676], ["O", 0.379, 0.7976, 0.8926], ["O", 0.2133, 0.0746, 0.7099], ["O", 0.6531, 0.2935, 0.744], ["O", 0.5446, 0.5119, 0.722], ["O", 0.0401, 0.0304, 0.8041], ["Mg", 0.363, 0.1767, 0.7097], ["O", 0.9449, 0.0962, 0.7107], ["Mg", 0.8143, 0.859, 0.9074], ["O", 0.2028, 0.5081, 0.7829], ["O", 0.9521, 0.253, 0.9542], ["O", 0.4943, 0.4383, 0.4825], ["O", 0.3726, 0.8681, 0.5705], ["O", 0.0774, 0.7661, 0.9569], ["Ta", 0.5184, 0.6787, 0.7388], ["O", 0.8751, 0.8706, 0.9757], ["O", 0.0432, 0.4704, 0.4877], ["O", 0.558, 0.2251, 0.8535], ["O", 0.4896, 0.0277, 0.8879], ["Ta", 0.4105, 0.0187, 0.6082], ["O", 0.1769, 0.8129, 0.7181], ["O", 0.3678, 0.466, 0.888], ["Mg", 0.615, 0.9253, 0.6813], ["O", 0.2435, 0.4351, 0.6581], ["O", 0.6745, 0.2476, 0.4892], ["Ta", 0.4451, 0.1113, 0.8277], ["O", 0.4838, 0.8071, 0.9663], ["O", 0.1574, 0.2755, 0.7677], ["O", 0.5642, 0.0186, 0.4801], ["O", 0.7739, 0.9322, 0.6499], ["O", 0.004, 0.3685, 0.6888], ["O", 0.3852, 0.6098, 0.636], ["O", 0.8933, 0.3947, 0.8783], ["O", 0.6177, 0.6232, 0.4602], ["Mg", 0.6299, 0.8375, 0.8085], ["O", 0.5847, 0.0121, 0.8028], ["Ta", 0.3978, 0.4827, 0.6754], ["Mg", 0.5066, 0.3955, 0.8613], ["O", 0.0156, 0.7127, 0.7803], ["Mg", 0.0733, 0.1241, 0.7514], ["O", 0.1973, 0.7637, 0.4885], ["O", 0.9399, 0.1094, 0.6186], ["O", 0.4898, 0.1101, 0.5686], ["Ta", 0.0756, 0.0569, 0.5873], ["Mg", 0.6399, 0.134, 0.9032], ["O", 0.8065, 0.1239, 0.7913], ["O", 0.3465, 0.6263, 0.7261], ["Ta", 0.0845, 0.3604, 0.5344], ["O", 0.6781, 0.2745, 0.5739], ["Ta", 0.7824, 0.5322, 0.891], ["O", 0.1328, 0.3904, 0.9371], ["Mg", 0.4938, 0.362, 0.7573], ["O", 0.6737, 0.6972, 0.7654], ["Ta", 0.217, 0.8097, 0.922], ["O", 0.9514, 0.3876, 0.5662], ["Mg", 0.4694, 0.7591, 0.6248], ["O", 0.5569, 0.9262, 0.6234], ["O", 0.3877, 0.371, 0.981], ["O", 0.1412, 0.4008, 0.8587], ["Ta", 0.6605, 0.1333, 0.7645], ["O", 0.5672, 0.2184, 0.9533], ["O", 0.3527, 0.3521, 0.7196], ["O", 0.7672, 0.4628, 0.9475], ["O", 0.1279, 0.1228, 0.9847], ["O", 0.8369, 0.5932, 0.8282], ["O", 0.7416, 0.9778, 0.5524], ["Mg", 0.7989, 0.4023, 0.5946], ["O", 0.0877, 0.1878, 0.55], ["Ta", 0.721, 0.8653, 0.5944], ["Mg", 0.8864, 0.8774, 0.5221], ["O", 0.9395, 0.8598, 0.8613], ["O", 0.1599, 0.9027, 0.8803], ["O", 0.2, 0.4438, 0.5636], ["Ta", 0.5277, 0.879, 0.9124], ["O", 0.465, 0.1695, 0.7673], ["O", 0.7666, 0.7659, 0.4958], ["Mg", 0.5212, 0.2583, 0.6092], ["O", 0.7887, 0.0399, 0.8733], ["O", 0.347, 0.8881, 0.6553], ["Ta", 0.0199, 0.3056, 0.901], ["O", 0.6314, 0.5097, 0.8711], ["Mg", 0.3451, 0.4397, 0.5231], ["O", 0.297, 0.2052, 0.8381], ["Mg", 0.0229, 0.7643, 0.6051], ["O", 0.4707, 0.7721, 0.7862], ["Ta", 0.6095, 0.3683, 0.5295], ["O", 0.3809, 0.8794, 0.4579], ["O", 0.8613, 0.7823, 0.5818], ["O", 0.3802, 0.6207, 0.5311], ["Ta", 0.9441, 0.5185, 0.6803], ["O", 0.2678, 0.9295, 0.9598], ["O", 0.439, 0.1322, 0.653], ["Mg", 0.1741, 0.0594, 0.8467], ["O", 0.236, 0.3173, 0.4919], ["Mg", 0.6523, 0.6613, 0.5262], ["O", 0.6748, 0.9575, 0.9444], ["O", 0.0564, 0.1638, 0.8762], ["O", 0.8076, 0.8612, 0.7932], ["Mg", 0.3563, 0.8155, 0.8294], ["O", 0.6989, 0.5008, 0.5448], ["O", 0.4084, 0.4006, 0.8078], ["O", 0.2599, 0.5804, 0.9599], ["Mg", 0.0767, 0.7651, 0.8402], ["O", 0.9398, 0.9527, 0.4728], ["O", 0.859, 0.5842, 0.73], ["Ta", 0.2839, 0.7494, 0.5399], ["O", 0.5207, 0.386, 0.6521], ["O", 0.0209, 0.6035, 0.6357], ["O", 0.6878, 0.0459, 0.7153], ["Mg", 0.1903, 0.5505, 0.6149], ["Mg", 0.6314, 0.0959, 0.5271], ["O", 0.3325, 0.985, 0.8248], ["O", 0.0407, 0.9259, 0.5554], ["O", 0.6122, 0.7403, 0.5809], ["Mg", 0.6771, 0.3796, 0.6869], ["Ta", 0.2419, 0.3606, 0.8104], ["O", 0.0933, 0.5715, 0.7152], ["O", 0.6242, 0.6295, 0.987], ["O", 0.547, 0.7689, 0.6907], ["O", 0.8148, 0.6828, 0.9103], ["O", 0.8561, 0.3784, 0.4548], ["Ta", 0.8847, 0.9889, 0.8274], ["O", 0.7468, 0.2279, 0.6613], ["O", 0.174, 0.7005, 0.5797], ["O", 0.2215, 0.7435, 0.8052], ["O", 0.0727, 0.9105, 0.6398], ["Ta", 0.1856, 0.6631, 0.7541], ["Ta", 0.1999, 0.9302, 0.6784], ["O", 0.1141, 0.1219, 0.4572], ["O", 0.4646, 0.3603, 0.5592], ["O", 0.1635, 0.6607, 0.8855], ["Ta", 0.2225, 0.5095, 0.9061], ["Mg", 0.1648, 0.3938, 0.7156], ["O", 0.6264, 0.8167, 0.8721], ["Ta", 0.8482, 0.6801, 0.7799], ["O", 0.7957, 0.474, 0.6522]]}, "definitions": "The barrier for holes is the channel's valence edge less the insulator's, and that for electrons is the insulator's conduction edge less the channel's. By our own rule, the glass's valence edge passes over one filled level for every 20 anions, which in oxides usually puts it 0.2 to 0.7 eV under the highest, and with nitrogen can put it further. Its conduction edge passes over up to as many empty levels that are spread over fewer than ten atoms.", "run_times": ["r²SCAN and HSE06 on the channel's crystal in our DFT code (8 atoms): 40 s on 16 vCPUs (AMD EPYC).", "melt, quench and vibrations of the glass with PET-MAD, 6 runs (110 atoms): 1,496 to 3,610 s each on 4 vCPUs (AMD EPYC).", "r²SCAN relaxation of the glass in our DFT code, 6 runs (110 atoms): 138 to 618 s each on 16 vCPUs (AMD EPYC, Intel Xeon).", "levels of the glass in our DFT code, once with HSE06 and twice with dielectric-dependent PBE0, 6 runs (110 atoms): 251 to 332 s each on 16 vCPUs (AMD EPYC).", "melt and quench of the insulator on the channel with PET-MAD, 10 runs (225 atoms): 567 to 3,404 s each on 16 vCPUs (AMD EPYC, Intel Xeon).", "r²SCAN relaxation of the stack in our DFT code, 10 runs (225 atoms): 135 to 508 s each on 16 vCPUs (AMD EPYC, Intel Xeon)."]}